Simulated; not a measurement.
{"subject": "Diffusion of one Hf adatom at a B step (with a triangular microfacet) of Mg(0001)", "series": ["Adatoms at a B step (with a triangular microfacet) of Mg(0001), in which the adatom changes", "Hf adatoms at a B step (with a triangular microfacet) of metals' close-packed faces, in which the substrate's metal changes"], "substrate": "The cell has Mg₁₀₈ and one adatom, in 9.53 × 22.60 Å at 90°, and is 26.6 Å high. It was cut from the hcp crystal (a = 3.177 Å in r²SCAN+rVV10, and r²SCAN+rVV10's c/a of 1.618), with close-packed rows along x, and its lowest 54 atoms are held. The slab is the vicinal (1 0 -1 8) face, whose straight steps have no kinks and lie only four or five rows apart. The clean slab was relaxed in each semilocal method, also from one random shake, which found nothing lower by over 0.02 eV. No other reconstruction was tried, whatever the real face does.", "method": {"r²SCAN+rVV10": "Plane-wave PAW in the DFT code, with a cutoff of 450 eV (the middle of a smooth one), 4 × 2 k-points shifted off Γ, Gaussian smearing of 0.15 eV extrapolated to zero, and a dipole correction. Spin is collinear, with a free moment. Each site and saddle is converged to 0.03 eV/Å on DFT's own forces, and each saddle's DFT curvature along its path is negative or nearly zero, unless a doubt says otherwise. Forces had an SCF tolerance of 1e-6 eV an atom, which is looser than the default. Each energy had the default, and the program's search for lower electronic states.", "PBEsol": "Converged in the same way at its own lattice constant (-0.0%), with a cutoff of 420 eV. r²SCAN+rVV10's points didn't give its barriers, so it had a search of its own, from those paths.", "RPBE": "Converged in the same way at its own lattice constant (+1.7%), with a cutoff of 420 eV. Its points began at r²SCAN+rVV10's, and it had no search of its own for other sites or paths.", "search": "The learned potential PET-MAD-S v1.6.0, corrected to this case's 44 r²SCAN+rVV10 points, proposed the structures. From 23 unlike places it found 4 sites and traced 4 paths between sites, and 2 exchanges with one surface atom, of which DFT followed the lowest if it came within about 0.6 eV of the hops. Every energy here is DFT's, but which sites a saddle joins, and the stability of each point in other directions, rest on that corrected potential.", "left_out": "The energies have no zero-point or thermal part, and no spin–orbit coupling. The cell is neutral, and the surface has no defects but those named."}, "known_errors": ["Against 5 measured barriers along steps, r²SCAN+rVV10's median error is 35% (0.27 eV), and against 10 measured Ehrlich–Schwoebel barriers it is 0.15 eV (120% of their mean size), with 0.68 eV the worst. PBEsol's are 39% and 136%, and RPBE's 30% and 98%. Always guessing the median measured value would err by 18% and 0.05 eV (44%), so both miss our marks. It was noticed afterwards that one measured descent probably counts from a trap at the step's brink. Counted so, r²SCAN+rVV10's median error falls to 0.10 eV (85%), which still misses. Real steps have kinks, at which descent can be easier. On flat faces, mostly of metals, r²SCAN+rVV10's barriers have a median error of 26% against 87 measurements, which misses our mark of 20%.", "Against 26 measured adsorption energies of metal atoms, nearly all on metals, r²SCAN+rVV10's median error is 26% (0.53 eV; always guessing the measured median gives 15%), and it binds too strongly in 21. That misses our mark of 10%.", "A harder search from other starts, begun on another potential, was made for 7 random cases of this sort (1 slower one had not ended, and may do worse). It changed none of 27 barriers by over 0.03 eV, and 1 more had a value in only one of the searches. Rearranged structures are only met by chance, and it met one over 0.1 eV below the usual search's lowest in none of those cases.", "In 4 random cases at steps, one more layer with a finer k-mesh and more vacuum changed barriers by a mean of 0.02 eV (4% of their mean size) and at most 0.05 eV, and adsorption energies by a mean of 0.01 eV (1% or less of their mean size) and at most 0.01 eV. It changed one case's Ehrlich–Schwoebel barriers by more, from +0.09 to -0.06 eV by a hop, and from -0.07 to -0.16 by exchange. Wider terraces weren't tried. "], "meanings": "An adsorption energy is from the clean slab and the free atom, and is negative where the atom binds. The terrace's hop runs along the step, between the first and second rows behind the edge's own. A barrier for descending counts from the lowest site at the brink, or from the terrace's if the brink has none. An Ehrlich–Schwoebel barrier is the descent's saddle less that of the terrace's hop. In an exchange the adatom takes the place of an atom of the edge, and pushes it out to the step's foot. Exchange on the terrace and along the foot isn't covered, though on some (100) faces it is the terrace's easier move.", "doubts": ["Some of these results are doubtful; see the notes after them."], "energies_eV": {"barrier for hopping along the step's foot": {"r²SCAN+rVV10": 0.108, "PBEsol": 0.033, "RPBE": 0.066}, "barrier for descending by a hop": {"r²SCAN+rVV10": 0.866, "PBEsol": 0.999, "RPBE": 0.787}, "barrier for descending by exchange": {"r²SCAN+rVV10": 0.041, "PBEsol": 0.082, "RPBE": 0.044}, "energy at the step's foot, from the terrace": {"r²SCAN+rVV10": -1.137}, "adsorption energy at the step's foot": {"r²SCAN+rVV10": -3.572, "PBEsol": -3.987, "RPBE": -3.096}, "adsorption energy in the rearranged structure": {"r²SCAN+rVV10": -4.282}}, "not_found": ["r²SCAN+rVV10 has no barrier for hopping on the terrace, as it didn't converge on a saddle at the top of the path.", "The barrier for hopping on the terrace isn't given in PBEsol, as PBEsol's lowest route has its top at the brink, between the edge's row and the first one behind it. That route's top lies 0.08 eV above the site.", "Nor is any Ehrlich–Schwoebel barrier given in PBEsol, as those count from the terrace's saddle.", "The energy at the step's foot from the terrace isn't given in PBEsol, as its search took the site at the brink for the terrace's."], "agreement_between_methods": ["The barrier for hopping along the step's foot spans 0.075 eV among these 3 methods, or 109% of their mean size.", "The adsorption energy at the step's foot spans 0.891 eV among these 3 methods, or 25% of their mean size.", "Of descent by a hop and descent by exchange, descent by exchange is lower in r²SCAN+rVV10, PBEsol and RPBE.", "They agree on the sign of each energy that more than one of them gives."], "rates_per_second": {"about": "At 25, 100, 250 and 400 °C, for crossing one copy of that saddle from the site that its barrier counts from, by transition-state theory with no tunnelling or recrossing. Every method takes r²SCAN+rVV10's prefactors, which treat the adatom alone, on a held slab, as a quantum harmonic oscillator. The prefactors haven't been checked against measurements, and an error of 0.1 eV in a barrier changes a rate 49-fold at 25 °C and 5.6-fold at 400 °C.", "hopping along the step's foot": {"prefactor": "1.4e12, 1.4e12, 1.4e12, 1.4e12 (from vibrations of 1.5, 2.4 and 2.6 THz at the site, and 2.4 and 2.9 THz across the saddle)", "note": "The barrier is under 3 kT from 25 °C in PBEsol and RPBE, and from 250 °C in r²SCAN+rVV10. The motion is then no longer by separate hops, and the rate is only a scale.", "r²SCAN+rVV10": "2.1e10, 4.9e10, 1.3e11, 2.2e11", "PBEsol": "3.9e11, 5.1e11, 6.8e11, 8.0e11", "RPBE": "1.1e11, 1.8e11, 3.3e11, 4.5e11", "fastest_over_slowest": "19, 10, 5.3, 3.6"}, "descending by a hop": {"prefactor": "1.2e12, 1.2e12, 1.2e12, 1.2e12 (from vibrations of 1.1, 1.2 and 3.3 THz at the site, and 1.7 and 2.3 THz across the saddle)", "r²SCAN+rVV10": "2.7e-3, 2.4e0, 5.4e3, 3.9e5", "PBEsol": "1.5e-5, 3.8e-2, 2.8e2, 3.9e4", "RPBE": "5.9e-2, 2.8e1, 3.1e4, 1.5e6", "fastest_over_slowest": "3.8e3, 7.3e2, 1.1e2, 39"}, "descending by exchange": {"prefactor": "1.4e12, 1.4e12, 1.4e12, 1.4e12 (assumed to be that for hopping along the step's foot, so these rates may be tenfold off or more)", "note": "The barrier is under 3 kT from 25 °C in r²SCAN+rVV10 and RPBE, and from 100 °C in PBEsol. The motion is then no longer by separate hops, and the rate is only a scale.", "r²SCAN+rVV10": "2.9e11, 3.9e11, 5.7e11, 7.0e11", "PBEsol": "5.8e10, 1.1e11, 2.3e11, 3.4e11", "RPBE": "2.5e11, 3.6e11, 5.3e11, 6.6e11", "fastest_over_slowest": "4.9, 3.6, 2.5, 2"}}, "sites_and_saddles_in_r²SCAN+rVV10": {"terrace site": {"nearest_neighbours_A": "1 Mg at 2.66", "distance_beyond_the_edge's_row_A": -5.42, "height_over_the_edge's_row_A": 1.87, "most_displaced_atom_of_the_slab": "Mg, by 0.84 Å", "adatom's_Hirshfeld_moment_muB": 1.7, "cell's_moment_muB": 2.11, "change_in_the_work_function_eV": -0.16, "atoms_around_the_adatom_A": "Hf 0.00 0.00 0.00; Mg 0.00 0.58 -2.60; Mg -1.53 2.87 -0.98; Mg 1.53 2.87 -0.98; Mg -1.51 -2.19 -2.17; Mg 1.52 -2.19 -2.17; Mg -3.05 0.34 -1.58; Mg 3.05 0.34 -1.58"}, "site at the brink": {"energy_over_the_terrace_site_eV": -0.128, "nearest_neighbours_A": "1 Mg at 2.66", "distance_beyond_the_edge's_row_A": -2.61, "height_over_the_edge's_row_A": 1.8, "most_displaced_atom_of_the_slab": "Mg, by 0.93 Å, with its neighbours 1 Hf at 2.66, 1 Mg at 2.74, 1 Mg at 2.81, 1 Mg at 2.82 Å", "adatom's_Hirshfeld_moment_muB": 1.59, "cell's_moment_muB": 1.96, "change_in_the_work_function_eV": -0.18, "atoms_around_the_adatom_A": "Hf 0.00 0.00 0.00; Mg -0.01 0.38 -2.64; Mg 1.50 2.70 -1.03; Mg -1.51 2.70 -1.03; Mg 3.05 0.22 -1.53; Mg -3.06 0.22 -1.53; Mg 1.51 -2.31 -2.14; Mg -1.52 -2.31 -2.13"}, "saddle of the descent by a hop": {"energy_over_the_terrace_site_eV": 0.738, "nearest_neighbours_A": "2 Mg at 2.89", "distance_beyond_the_edge's_row_A": 1.08, "height_over_the_edge's_row_A": 1.82, "most_displaced_atom_of_the_slab": "Mg, by 0.25 Å", "adatom's_Hirshfeld_moment_muB": 1.75, "cell's_moment_muB": 1.96, "change_in_the_work_function_eV": -0.23, "adatom's_rough_share_of_the_motion_along_the_path": 0.92, "atoms_around_the_adatom_A": "Hf 0.00 0.00 0.00; Mg -1.75 -0.68 -2.19; Mg 1.77 -0.67 -2.18; Mg 0.01 -3.22 -2.48; Mg 0.01 0.90 -4.18; Mg -4.75 -0.63 -2.02"}, "saddle of the descent by exchange": {"energy_over_the_terrace_site_eV": -0.087, "nearest_neighbours_A": "1 Mg at 2.73, 1 Mg at 3.02, 1 Mg at 3.17, 1 Mg at 3.24", "distance_beyond_the_edge's_row_A": -2.01, "height_over_the_edge's_row_A": 1.93, "most_displaced_atom_of_the_slab": "Mg, by 0.70 Å", "adatom's_Hirshfeld_moment_muB": 1.63, "cell's_moment_muB": 1.86, "change_in_the_work_function_eV": -0.22, "adatom's_rough_share_of_the_motion_along_the_path": 0.6, "atoms_around_the_adatom_A": "Hf 0.00 0.00 0.00; Mg 0.47 -0.30 -2.67; Mg -1.22 2.39 -1.37; Mg 1.84 2.22 -1.32; Mg -2.68 -0.26 -1.81; Mg 3.48 -0.29 -1.83; Mg -1.17 -2.89 -2.47"}, "site at the step's foot": {"energy_over_the_terrace_site_eV": -1.137, "nearest_neighbours_A": "1 Mg at 2.90, 2 Mg at 3.03, 1 Mg at 3.07, 1 Mg at 3.08", "distance_beyond_the_edge's_row_A": 2.59, "height_over_the_edge's_row_A": -0.28, "most_displaced_atom_of_the_slab": "Mg, by 0.17 Å", "adatom's_Hirshfeld_moment_muB": 1.38, "cell's_moment_muB": 1.59, "change_in_the_work_function_eV": -0.1, "atoms_around_the_adatom_A": "Hf 0.00 0.00 0.00; Mg -0.02 -1.10 -2.68; Mg 1.58 1.65 -1.99; Mg -1.60 1.64 -1.98; Mg 1.54 -2.64 -0.25; Mg -1.57 -2.64 -0.25; Mg 3.10 -1.00 -2.38; Mg -3.14 -1.01 -2.38"}, "saddle along the step's foot": {"energy_over_the_terrace_site_eV": -1.029, "nearest_neighbours_A": "1 Mg at 2.79, 1 Mg at 2.90, 2 Mg at 3.09", "distance_beyond_the_edge's_row_A": 2.64, "height_over_the_edge's_row_A": -0.45, "most_displaced_atom_of_the_slab": "Mg, by 0.53 Å", "adatom's_Hirshfeld_moment_muB": 1.1, "cell's_moment_muB": 1.23, "change_in_the_work_function_eV": -0.1, "adatom's_rough_share_of_the_motion_along_the_path": 0.57, "atoms_around_the_adatom_A": "Hf 0.00 0.00 0.00; Mg 0.01 1.71 -2.20; Mg 0.01 -2.90 -0.07; Mg -1.49 -1.14 -2.45; Mg 1.51 -1.14 -2.44; Mg -3.00 1.26 -1.38; Mg 3.03 1.26 -1.38; Mg -3.00 -2.32 -0.11; Mg 3.03 -2.33 -0.12"}, "rearranged structure": {"energy_over_the_terrace_site_eV": -1.847, "nearest_neighbours_A": "2 Mg at 3.04, 1 Mg at 3.05, 1 Mg at 3.06, 1 Mg at 3.11, 1 Mg at 3.15, 2 Mg at 3.16", "distance_beyond_the_edge's_row_A": 0.09, "height_over_the_edge's_row_A": -0.13, "most_displaced_atom_of_the_slab": "Mg, by 3.16 Å, with its neighbours 1 Mg at 3.01, 1 Hf at 3.05, 1 Mg at 3.06, 1 Mg at 3.08, 1 Mg at 3.10 Å", "adatom's_Hirshfeld_moment_muB": 0.98, "cell's_moment_muB": 1.47, "change_in_the_work_function_eV": -0.02, "atoms_around_the_adatom_A": "Hf 0.00 0.00 0.00; Mg 1.64 1.41 -2.13; Mg -1.53 1.39 -2.23; Mg -1.70 2.46 0.64; Mg 0.06 -1.27 -2.78; Mg -3.10 -0.17 0.19; Mg -1.50 -2.74 -0.41; Mg 1.58 -2.70 -0.40; Mg 3.15 -0.08 0.13"}}, "clean_surface": {"work_function_eV": {"r²SCAN+rVV10": 3.8, "PBEsol": 3.73, "RPBE": 3.61}}, "free_atom": {"moment_muB": {"r²SCAN+rVV10": 2.0, "PBEsol": 2.0, "RPBE": 2.0}}, "notes_on_the_results": {"doubts": ["The search met a structure in which the atom has gone beneath the surface, or displaced or reacted with its atoms, and which is 0.71 eV lower in r²SCAN+rVV10 and 0.79 eV lower in PBEsol. So any barriers are those of a metastable adatom. In r²SCAN+rVV10 that structure is the exchange's end.", "The methods give the adatom unlike spins at its lowest site, with 1.4 μB in r²SCAN+rVV10, 0.0 μB in PBEsol and 0.9 μB in RPBE."]}, "run_times": ["r²SCAN+rVV10 relaxation of a bulk metal in the DFT code (2 atoms): 15 s on 8 vCPUs (AMD EPYC).", "r²SCAN+rVV10 relaxation of a clean slab (108 atoms): 522 s on 16 vCPUs (AMD EPYC).", "search for sites and paths on the learned potential PET-MAD-S v1.6.0 (109 atoms): 911 s on 8 vCPUs (AMD EPYC).", "r²SCAN+rVV10 single points that steer the search in the DFT code, 11 runs (109 atoms): 15 to 27 s each on one H100.", "search for sites and paths on the learned potential PET-MAD-S v1.6.0, corrected to the DFT points so far, 11 runs (109 atoms): 231 to 1,272 s each on 8 vCPUs (AMD EPYC, Intel Xeon).", "r²SCAN+rVV10 points that settle a minimum, and its search for lower states, in the DFT code, 5 runs (109 atoms): 46 to 53 s each on one H100.", "r²SCAN+rVV10 points that settle a saddle, and its search for lower states, in the DFT code, 7 runs (109 atoms): 51 to 72 s each on one H100.", "r²SCAN+rVV10 single point of a clean slab, with the search for lower states, in the DFT code (108 atoms): 567 s on 16 vCPUs (Intel Xeon).", "r²SCAN+rVV10 states of a free atom in the DFT code (1 atoms): 61 s on 8 vCPUs (AMD EPYC).", "r²SCAN+rVV10 single points for the adatom's vibrations in the DFT code, 4 runs (109 atoms): 49 to 64 s each on one H100.", "PBEsol relaxation of a bulk metal in the DFT code (2 atoms): 7 s on 8 vCPUs (AMD EPYC).", "PBEsol relaxation of a clean slab, 2 runs (108 atoms): 67 to 362 s each on 16 vCPUs (AMD EPYC 9755, Intel Xeon Platinum 8488C).", "PBEsol single point of a clean slab, with the search for lower states, in the DFT code (108 atoms): 469 s on 16 vCPUs (AMD EPYC 9755).", "PBEsol states of a free atom in the DFT code (1 atoms): 22 s on 8 vCPUs (AMD EPYC).", "PBEsol points that settle a minimum, and its search for lower states, in the DFT code, 4 runs (109 atoms): 37 to 64 s each on one H100.", "PBEsol points that settle a saddle, and its search for lower states, in the DFT code, 8 runs (109 atoms): 37 to 108 s each on one H100.", "PBEsol single points that steer the search in the DFT code, 6 runs (109 atoms): 11 to 22 s each on one H100.", "RPBE relaxation of a bulk metal in the DFT code (2 atoms): 7 s on 8 vCPUs (AMD EPYC).", "RPBE relaxation of a clean slab, 2 runs (108 atoms): 47 to 486 s each on 16 vCPUs (AMD EPYC 9755, Intel Xeon Platinum 8488C).", "RPBE single point of a clean slab, with the search for lower states, in the DFT code (108 atoms): 495 s on 16 vCPUs (AMD EPYC 9755).", "RPBE states of a free atom in the DFT code (1 atoms): 27 s on 8 vCPUs (AMD EPYC).", "RPBE points that settle a minimum, and its search for lower states, in the DFT code, 2 runs (109 atoms): 33 to 47 s each on one H100.", "RPBE points that settle a saddle, and its search for lower states, in the DFT code, 3 runs (109 atoms): 39 to 83 s each on one H100."]}